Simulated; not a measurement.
{"formula": "Y6Ir2AuTe3", "space_group": "C2/m", "property": "Mössbauer parameters", "of": {"nucleus": "193Ir"}, "method": {"name": "r²SCAN+rVV10", "program": "dft", "known_error": "These runs use's own PAW data, which differ from the ground state's."}, "notes": ["Spin–orbit coupling is left out, which can move the gradients at and beside Ir, Au and Te. In our tests it moved some heavy elements' by next to nothing, and Bi's in Bi₂Se₃ by over half."], "values": {"sites": {"Ir": {"isomer_shift_mm_per_s": 3.36, "quadrupole_splitting_mm_per_s": 1.14, "Vzz_1e21_V_per_m2": 7.38, "asymmetry": 0.11, "Vzz_axis": "at 56° to its shortest bond (to Y)"}}}, "structure": {"cell": {"a": 7.186, "b": 12.437, "c": 7.597, "beta": 108.3}, "sites": [["Y", "4i", 0.2847, 0, 0.7919], ["Y", "8j", 0.2486, 0.1772, 0.2131], ["Ir", "4g", 0, 0.3322, 0], ["Au", "2a", 0, 0, 0], ["Te", "2d", 0, 0.5, 0.5], ["Te", "4h", 0, 0.16, 0.5]], "relaxed_in": "r²SCAN+rVV10", "starting_structure": "a calculated one from the Alexandria database"}, "ground_state": {"method": "r²SCAN+rVV10", "program": "dft", "energy_above_hull_meV_per_atom": 72, "magnetic_order": "none"}, "notes_on_the_results": {"notes": ["The parameters are for atoms at rest. Velocities are for the γ ray of 73 keV. The splitting has the sign of eQVzz, for the ground level's tabulated quadrupole moment Q of +751 mb (Stone, IAEA, INDC(NDS)-0833, 2021).", "At Ir, a coarser mesh of k-points changes the quadrupole splitting by 0.13 mm/s.", "By Löwdin's projections in the DFT code, Ir's d orbitals hold 8.26 electrons, and dxy + dx²−y² − (dxz + dyz)/2 − dz² is −0.05, with z along the axis of Vzz. These counts move charge from anions to cations, so they compare only between sites with like neighbours, and to about 0.03 electron. A positive imbalance makes Vzz more positive, but uneven p orbitals, which aren't counted, often outweigh it.", "The isomer shift is against Ir metal, from the density at the nucleus by a straight line that is fitted to the measured shifts of 7 sites. So few sites make the known error itself unsure, and five of them are complex ions, which we calculated in salts of our own choice."]}, "run_times": {"this_property": ["r²SCAN+rVV10 single point with electric field gradients (12 atoms, 648 k-points): 67 s on 16 vCPUs (Intel Xeon).", "r²SCAN+rVV10 single point with electric field gradients on a coarser k-mesh as a check (12 atoms, 294 k-points): 82 s on 4 vCPUs (Intel Xeon).", "r²SCAN+rVV10 single point (12 atoms, 294 k-points): 24 s on 16 vCPUs (AMD EPYC).", "Together these used 30 vCPU-minutes."]}}